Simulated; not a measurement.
{"formula": "Cs2MnCl4", "space_group": "P2_1/m", "property": "magnetocrystalline anisotropy and orbital moments", "method": {"name": "r²SCAN with spin–orbit coupling, in the projected form, by second variation", "program": "dft", "known_error": "On insulators with first-row d³ or high-spin d⁵ ions in our tests, it missed the measured anisotropy by up to 0.35 meV per magnetic atom. On eight of those in the DFT code, second variation missed by up to 0.13 meV, which was half of that crystal's measured value, and gave the wrong sign for one with a tiny anisotropy. r²SCAN has no unique form for spins that can tilt. On 60 random magnets with small cells, in the DFT code but with older PAW data and coarser k-meshes, the spin–orbit part in its multicollinear form, which we trust less, differed from the projected form's by a median of 21%, and had the other sign for 6. In the projected form, second variation came within 10% of self-consistent runs for 56 of the 58 of those that had both."}, "notes": ["These values belong to the calculated collinear order, which may well not be the real one, and another order would have others.", "The anisotropy is for 0 K, and includes the dipolar energy. We haven't tested the orbital moments against measurements.", "An element's sites are numbered as they come in the structure.", "The remaining notes are on the crystal's structure and ground state.", "In our tests on five chlorides and bromides, the gap in r²SCAN with a U was up to 1.5 eV too narrow.", "r²SCAN+U+rVV10 can choose the wrong magnetic order, or give one to a crystal that really has none."], "caution": "Some of these results are doubtful; see the notes after them.", "values": {"anisotropy_constant_MJ_per_m3": 0.0079, "anisotropy_energy_meV_per_magnetic_atom": 0.011, "easy_axis": "[0.96 0 1]", "hard_axis": "[1 0 −0.28]", "direction_is_clear_of_the_known_error": false, "orbital_moments_μB": {"spins along [0.96 0 1]": {"Mn": 0.005}, "spins along b": {"Mn": 0.005}}}, "structure": {"cell": {"a": 6.923, "b": 7.254, "c": 9.939, "beta": 111.24}, "sites": [["Cs", "2e", 0.1453, 0.25, 0.3963], ["Cs", "2e", 0.3098, 0.25, 0.9753], ["Mn", "2e", 0.6737, 0.25, 0.7654], ["Cl", "2e", 0.84, 0.25, 0.0237], ["Cl", "2e", 0.9163, 0.25, 0.6517], ["Cl", "4f", 0.5457, 0.4924, 0.2941]], "relaxed_in": "r²SCAN+U+rVV10 (U = 1.7 eV on Mn)", "starting_structure": "a calculated one from the Alexandria database"}, "ground_state": {"method": "r²SCAN+U+rVV10", "program": "dft", "energy_above_hull_meV_per_atom": 39, "magnetic_order": "antiferromagnetic", "kind_of_order_is_decided_in_this_method": false}, "notes_on_the_results": {"notes": ["In the calculated order, spins are opposed in all of the Mn–Mn pairs at 6.13 Å and in all at 6.33 Å. The real crystal's pattern can be another.", "Spin–orbit coupling is added to the collinear state by second variation. In r²SCAN the spin moments within atomic spheres are Mn ±4.24, Cl1 ±0.04, Cl2 ±0.05, Cl3 ±0.05 μB. This calculation leaves out the U, so its moments and gap differ from the ground state's. Without spin–orbit coupling, and on a rough k-mesh, the gap is about 3.9 eV.", "The easiest direction comes out as [0.96 0 1]. Spins along b cost 0.0114 meV per magnetic atom more, and along [1 0 −0.28], the hardest, 0.0140. The barrier between the first two is K = 0.0079 MJ/m³. K is less than semilocal functionals usually miss by in an insulator, so which direction is easier isn't settled.", "In meV per magnetic atom, the energy along b less that along [0.96 0 1] is made of +0.0248 from spin–orbit coupling in second variation and −0.0134 from the dipolar fields between the atoms (without a sample's shape). Half the change in each element's spin–orbit energy is Cs +0.0016, Mn +0.0162, Cl +0.0068. That splits what two elements cause together equally between them, and would add up to the first part if second order were exact.", "Orbital moments are means over a site's atoms, projected on orthogonalised (Löwdin) atomic orbitals, in second variation, and positive where parallel to the atom's spin.", "The dipolar part is summed over the spin density of the run without spin–orbit coupling. It leaves out each atom's field on itself, taking an atom to be all the points that lie nearest to it. With touching spheres as the atoms, it would be −0.0128 meV per magnetic atom, in place of −0.0134.", "In its projected form, r²SCAN sees the spin density only along the direction that is being tested, so a tilt of the spins away from that direction has no exchange field.", "The finest k-mesh has 192 points, with a smearing of 0.05 eV. The directions are compared by their free energies at that smearing. The PAW data and the cutoff, of 528 eV, are the defaults of the DFT code.", "The remaining notes are on the crystal's structure and ground state.", "The crystal lies 39 meV per atom above another structure of this formula, one from the Materials Project in space group I4/mmm.", "The magnetic order is undecided, since the lowest states are too close to rank with confidence.", "The gap depends on the order: in r²SCAN+U+rVV10 and on the same k-points, another state, with a net moment of 5.0 μB per formula unit, has a gap that is 0.16 eV narrower."]}, "run_times": {"this_property": ["r²SCAN single point (14 atoms, 24 k-points, spin-polarised): 36 s on 4 vCPUs (Intel Xeon).", "NumPy and SciPy, dipolar sum over the spin density: 20 s on 4 vCPUs (Intel Xeon).", "r²SCAN single point with force-theorem magnetic anisotropy, continued from the converged state, 2 runs (14 atoms, 24 k-points, spin-polarised): 2.1 min and 6.7 min (192-point k-mesh for the non-self-consistent bands) on 4 vCPUs (Intel Xeon).", "Together these used 39 vCPU-minutes."]}}